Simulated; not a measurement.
{"formula": "BaMo4O8(PO4)2", "space_group": "I-42m", "property": "point defect", "of": {"defect": "Fe on Mo's site"}, "method": {"name": "r²SCAN supercell at one k-point, searched from several starting structures in PBEsol, corrected for its size, and set against HSE06's band edges", "program": "VASP 6.6.1, with our DFT code for the band edges and the permittivity, and pydefect 0.10.1 for the correction", "known_error": "Twenty-nine levels of Ti to Cu, nearly all in tetrahedral semiconductors, were 0.2 eV from measured ones on average, but both in gaps of over 3.5 eV were 0.8 too high; formation energies were 0.5 eV off for Schottky and Frenkel pairs, nearly all in halides, and a like calculation of neutral oxygen vacancies was 0.8 eV off."}, "notes": ["Charges from 0 to −4 were calculated, in a supercell of 92 atoms whose images lie 10.6 Å apart. There, at one mean-value k-point, away from Γ, VASP relaxed 24 defect structures with PBEsol, and then, with r²SCAN, the best at each charge that the defect held. A relaxation stops, often at its first step in the second functional, once it is predicted to gain under 4 meV more in the first or 8 meV in the second, and that gain is counted. One that runs out of steps may have up to 50 meV left. The size correction (after Kumagai and Oba) uses a static permittivity of 7.6 to 9.0 by axis.", "O₂ is taken as no richer than at 1000 K and 1 bar, and all else is at 0 K.", "Only the nearest neighbours are listed, so longer bonds may be left out. In such a compound of Mo, HSE06's gap may be too wide as well as too narrow, and the levels' depths err with it. The edges' error also passes into the formation energies of charged states, and of those with a shallow or localised carrier.", "The remaining notes are on the crystal's structure and ground state.", "The gap in r²SCAN is typically 20 to 30% too narrow, by our tests."], "caution": "Some of these results are doubtful; see the notes after them.", "structure": {"cell": {"a": 7.475, "c": 11.254}, "sites": [["Ba", "2a", 0, 0, 0], ["Mo", "8i", 0.1219, 0.1219, 0.3697], ["P", "4c", 0, 0.5, 0], ["O", "8i", 0.1291, 0.1291, 0.5865], ["O", "8i", 0.1411, 0.1411, 0.2211], ["O", "16j", 0.1144, 0.3744, 0.9222]], "relaxed_in": "r²SCAN", "starting_structure": "a measured one from the Crystallography Open Database"}, "values": {"host_band_gap_eV": 3.21, "stable_charges": [0, -1], "further_charges_may_be_stable": true, "transition_levels": [{"charges": "0/-1", "above_valence_band_eV": 1.2, "below_conduction_band_eV": 2.01}], "formation_energy_with_fermi_level_at_valence_band_top_eV": {"0": 2.54, "-1": 3.74}, "formation_energy_with_fermi_level_in_mid_gap_eV": 2.13, "growth_for_these_energies": {"favours_the_defect": "most", "chemical_potentials_from_elements_at_0_K_eV": {"Fe": -1.2, "Mo": -2.22}, "in_equilibrium_with": ["solid Mo₄O₁₁ from OQMD", "solid Ba₂P₂O₇ from the Materials Project", "solid BaFe₂(P₂O₇)₂ from the Materials Project", "solid BaFe₃(PO₄)₃ from the Materials Project"]}, "unpaired_electrons": {"0": 4, "-1": 5}, "capture_of_a_carrier": {"charge_before": 0, "captures": "electron", "zero_phonon_line_eV": 2.01, "relaxation_energy_eV": 0.97, "mean_phonon_energy_meV": 66, "huang_rhys_factor": 14.5, "classical_barrier_to_nonradiative_capture_eV": 0.28, "emission_peak_if_radiative_eV": 1.04, "emission_width_at_300_K_eV": 0.64}}, "ground_state": {"method": "r²SCAN", "program": "our DFT code", "energy_above_hull_meV_per_atom": 0, "magnetic_order": "none"}, "notes_on_the_results": {"notes": ["Aligned by the mean electrostatic potential, HSE06's valence-band top lies 0.63 eV below r²SCAN's, and its conduction-band bottom 0.26 eV above r²SCAN's, whose gap is 2.32 eV with the supercell's settings. Unless it is said below, a deep level stays put while those edges move, so its depth changes by that edge's shift.", "At a charge of −1, with five unpaired electrons and 82% of the atoms' spin on one Fe, it has 3 O at 1.73 to 2.01 Å, where Mo had 5 O at 1.69 to 2.06 Å (of which 2 O are now 2.17 Å away), and lies 0.3 Å off the site. At a charge of 0, with four unpaired electrons and 81% of the atoms' spin on one Fe, it has 5 O at 1.64 to 2.08 Å, where Mo had 5 O at 1.69 to 2.06 Å, and lies 0.3 Å off the site.", "At a charge of 0 the defect can capture an electron from the conduction-band bottom, which frees 2.01 eV. The atoms then move, by 2.8 amu^½ Å in mass-weighted distance, and give 0.97 eV to phonons, so the emission peaks at 1.04 eV. Of that relaxation, 0.27 eV is the correction for the cell's size, mostly for the ions' polarisation beyond it. The motion and its forces are only those within the cell. By the forces that set off that motion, the phonons' mean energy is 66 meV, and so the Huang–Rhys factor is 15. That makes the band 0.60 eV wide at half its height in the cold, and 0.64 eV at 300 K. The two states' parabolas cross 0.28 eV up, which is the classical barrier to capture without light. Any error in HSE06's gap passes into these energies. Stiff modes rule the phonons' mean energy, so the Huang–Rhys factor is a lower bound. This isn't the light of a transition within Fe's own d or f shells, which wasn't calculated. The electron is taken from its band's edge, though by this method it first traps itself in this crystal, by 0.57 eV, which would lower the zero-phonon line by as much. In our tests in GaN, this method's emission peaks were 0.15 to 0.9 eV too low.", "At a charge of −2 at least one starting structure didn't settle, or rearranged the whole cell, and is left out. Where Fe has a partly filled d or f shell, its levels are less sure, since r²SCAN misplaces such a shell. No run was made at a positive charge, since the search stops where PBEsol shows no level of the defect's own for more holes, so such a state isn't ruled out.", "These numbers aren't settled, and are only for information. With the Fermi level at the valence-band top, the formation energy came out at 14.70 eV at a charge of −4.", "With the Fermi level at the valence-band top, the formation energy is 8.06 eV at a charge of −2 and 11.61 eV at −3. By these runs those charges are never stable, and in a larger cell the defect may not keep them."]}, "run_times": {"this_property": ["Our DFT code, r²SCAN single point (23 atoms, 3×3×3 k-mesh): 10 s on 4 vCPUs (AMD EPYC).", "Our DFT code, HSE06 single point with band energies (23 atoms, 3×3×3 k-mesh, bands at 5 k-points): 2.1 min on 16 vCPUs (AMD EPYC).", "Our DFT code, r²SCAN single point with band energies (23 atoms, 75 k-points, bands at 4 k-points): 17 s on 4 vCPUs (AMD EPYC).", "Our DFT code, r²SCAN DFPT Γ-point phonons, permittivity and Born charges with their ground state (23 atoms, 75 k-points, further k-points of its own for the field's response): 71 s on 16 vCPUs (AMD EPYC).", "pydefect, finite-size charge corrections, 26 runs: 2 to 3 s each on 4 vCPUs (AMD EPYC), summing to 64 s.", "Its runs, timed or not, include those on the perfect crystal, and any on an element, but not those behind its hull of competing phases."]}}